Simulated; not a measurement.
{"formula": "BaSr2Sb2", "space_group": "P-3m1", "property": "large polarons", "method": {"name": "r²SCAN+rVV10, by Fröhlich's model and Feynman's solution of it, from the band masses, the Born charges and the vibrations at Γ, with the response to a field in r²SCAN", "program": "dft", "known_error": "In our tests on six simple semiconductors and halides, the electrons' coupling lay within 20% of the value that follows from measurements in five (listed by Devreese, arXiv:cond-mat/0004497) and was half of it in CuCl (whose measured phonon we took from memory), and holes, edges of d or f bands and compounds of Pb, Bi or Po weren't tested."}, "notes": ["Spin–orbit coupling is left out. Where an edge is made of the levels of Sb, other than s levels, it can change that carrier's mass severalfold, and the other values change with the mass.", "Masses are in electron masses, at the polar phonons' energy from each band edge, and α is the Fröhlich coupling. The model leaves out short-range forces, which can trap a carrier whatever its α.", "The remaining notes are on the crystal's structure and ground state.", "The gap in r²SCAN+rVV10 is typically 20 to 30% too narrow, by our tests."], "caution": "Some of these results are doubtful; see the notes after them.", "values": {"electron_frohlich_coupling": 1.55, "electron_polaron_binding_meV": 26, "electron_polaron_mass_m_e": 0.82, "hole_frohlich_coupling": 2.0, "hole_polaron_binding_meV": 34, "hole_polaron_mass_m_e": 1.2, "mean_longitudinal_polar_phonon_meV": 17}, "structure": {"cell": {"a": 5.442, "c": 8.195}, "sites": [["Ba", "1a", 0, 0, 0], ["Sr", "2d", "1/3", "2/3", 0.3485], ["Sb", "2d", "1/3", "2/3", 0.765]], "relaxed_in": "r²SCAN+rVV10", "starting_structure": "a calculated one, made by putting other elements into a structure from the Materials Project or the Crystallography Open Database and relaxing it with the learned potential PET-OMat"}, "ground_state": {"method": "r²SCAN+rVV10", "program": "dft", "energy_above_hull_meV_per_atom": 7, "magnetic_order": "none"}, "notes_on_the_results": {"notes": ["ε∞ is 6.95 and ε₀ is 13.2, and 1/ε∞ − 1/ε₀, as a mean over directions, is 0.0682. The longitudinal polar modes that screen most lie between 10 and 20 meV.", "Electrons, at M: the conductivity mass is 0.61, and α uses ⟨√m⟩² = 0.62. Summed over the polar modes, α is 1.55, and with a mean phonon of 17 meV the length √(ħ/2mω) is 19.1 Å. The polaron is bound by 26.4 meV, and its mass is 0.82.", "Holes, at Γ: the conductivity mass is 0.65, and α uses ⟨√m⟩² = 1.1. Summed over the polar modes, α is 2.00, and with a mean phonon of 17 meV the length √(ħ/2mω) is 14.7 Å. The polaron is bound by 34.4 meV, and its mass is 1.2. With the band's anisotropy, the coupling adds to the polaron's mass, to first order, as α = 3.26 would in a round band. By direction and band, the masses run from about 0.21 to 3.5 or more, so one mass stands for them only roughly.", "Each band within 0.12 eV of an edge is calculated out to 0.4 Å⁻¹ from it, and interpolated smoothly between the calculated directions. The conductivity mass is from the carriers' mean squared speed in those bands, by Boltzmann's weights. Their kT is set to two fifths of the phonons' energy, so that a parabolic band's current would be carried at that energy.", "For the coupling and the range of masses, a band is taken as a parabola in each direction, which understates α and the polaron's mass where it flattens further out. Where it doesn't reach the phonons' energy, the parabola is fitted where it comes nearest to that, and is rough. In the coupling, a split-off band counts by its Boltzmann factor at 300 K, or is left out if it's over 0.04 eV away and flat in some direction. A polaron's mass is the conductivity mass times the factor that Feynman's whole solution gives for the ellipsoid that best fits its band.", "With so narrow a calculated gap, ε∞ and a light band's mass can be far off, and the polarons' values with them."]}, "run_times": {"this_property": ["r²SCAN+rVV10 finite-difference Γ-point phonons with their ground state (5 atoms, 100 k-points): 6.5 min on 4 vCPUs (AMD EPYC 7R43).", "r²SCAN DFPT permittivity and Born charges with their ground state (5 atoms, 100 k-points, 144-point k-mesh for the field's response in a reduced basis): 3.2 min on 4 vCPUs (Intel Xeon 6975P-C).", "r²SCAN+rVV10 single point with band energies, 3 runs (5 atoms, 75 k-points): from 9 s (bands at 56 k-points) to 11 s (bands at 11 k-points) on 4 vCPUs (Intel Xeon), summing to 30 s.", "Together these used 41 vCPU-minutes."]}}